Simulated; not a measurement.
{"formula": "Nb3Au2", "space_group": "I4/mmm", "property": "orbital make-up of the electronic states", "method": {"name": "r²SCAN, with Löwdin's projections of the states", "program": "our DFT code", "known_error": "In our tests on 61 crystals, our DFT code and VASP agreed within 0.05 eV on a centre and 1 point on a share nine times in ten, but another choice of orbitals often changes a share by 10 to 60% of itself, and typically moves a centre by 0.1 eV, or by 0.3 for an early metal's d and 0.7 for a metal's p."}, "notes": ["Our DFT code projects the states on free atoms' orbitals, made orthogonal by Löwdin's method, and our own script averages over energy, so counts and shares are approximate.", "A shell's centre is the mean energy of the middle 80% of its filled states, over all its element's atoms, and its marks are the means around their 10% and 90% points. Its count includes its share of the bonds, so a formally empty shell has one too.", "Energies are from the Fermi level, and states are counted down to −12 eV, or −17 for Nb 4d. A shell may have gaps between its marks, so its centre is a mean and needn't be a level. Weight in a distant band can pull a mark far out, and the centre too.", "Densities of states are of both spins, and are converged to about 5%, except beside narrow peaks and in dips. Those at the Fermi level are averaged over about 0.1 eV, so beside a steep edge they take in its tail.", "The rest of the states lies in shells that aren't named, such as most elements' outer s, or in no orbital, as between the atoms. Most metals' empty p shells aren't projected on, so their neighbours' counts and shares take in part of that weight.", "These states are calculated without spin–orbit coupling, which would split Au 5d."], "values": {"filled_shells": {"Nb 4d": {"electrons_per_atom": 4.3, "centre_eV": -1.99, "lower_mark_eV": -4.9, "upper_mark_eV": -0.5}, "Au 5d": {"electrons_per_atom": 9.6, "centre_eV": -5.14, "lower_mark_eV": -6.6, "upper_mark_eV": -3.3}}, "states_at_the_fermi_level_per_eV_per_atom": 0.68, "mean_states_per_eV_per_atom_in_ranges_from_the_fermi_level": {"−1.5 to 0 eV": 0.91, "−0.3 to 0 eV": 0.64, "0 to 0.3 eV": 0.65, "0 to 1.5 eV": 0.65}, "shares_at_the_fermi_level_percent": {"Nb 4d": 77, "Au 5d": 6, "the rest": 17}, "states_at_the_fermi_level_per_eV_per_atom_of_its_element": {"Nb 4d": 0.87, "Au 5d": 0.1}}, "structure": {"cell": {"a": 3.403, "c": 15.275}, "sites": [["Nb", "2a", 0, 0, 0], ["Nb", "4e", 0, 0, 0.3999], ["Au", "4e", 0, 0, 0.1995]], "relaxed_in": "r²SCAN", "starting_structure": "a measured one from the Crystallography Open Database"}, "ground_state": {"method": "r²SCAN", "program": "our DFT code", "energy_above_hull_meV_per_atom": 0, "magnetic_order": "none"}, "notes_on_the_results": {"notes": ["Within 1.5 eV of the Fermi level the density of states, per eV and atom and averaged over about 0.1 eV, is highest (1.32) at −1.40 eV. It stays above half of that from −2.28 to −0.48 eV. Within 1.5 eV of the Fermi level it is lowest (0.38) at +0.45 eV."]}, "run_times": {"this_property": ["Our DFT code, r²SCAN single point with density of states (5 atoms, 11×11×11 k-mesh, 20×20×20 k-mesh for the density of states): 12 s on 16 vCPUs (AMD EPYC)."]}}